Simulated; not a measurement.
{"formula": "LaTaO4", "space_group": "Pbca", "property": "Seebeck coefficient against doping and temperature", "of": {"carriers": "electrons"}, "method": {"name": "Boltzmann equation at a constant relaxation time, on r²SCAN's bands with spin–orbit coupling", "program": "The DFT code and BoltzTraP2 26.3.1", "known_error": "In our only tests with gaps over 1 eV in r²SCAN, on three oxides and TiCoSb, whose gaps reach 2.2 eV, it fell short of all 14 measured coefficients, typically by a third. Our checks add no k-points between the lines that a note describes, so a value can occasionally be off by several times what they show, above all where many bands cross near an edge, as in a supercell."}, "notes": ["Each mass is that of one parabolic band with as many electrons and the same conductivity or Seebeck coefficient.", "While one sign of carrier conducts, the coefficient depends on how the relaxation time changes with energy, and not on its length. The second set of values has scattering in proportion to the density of states, which in doped crystals missed measurements by more, nearly always falling short, and sometimes had the wrong sign.", "The highest power factor is sought among the dopings of 10¹⁷ to 10²¹ per cm³ that give the coefficient the carriers' own sign, and leave the Fermi level within 0.5 eV of the gap.", "Doping only moves the Fermi level in the static crystal's bands, which is crude at 10²¹ per cm³. Phonon drag and polarons are left out, and whether the crystal can be so doped or so heated isn't calculated.", "The remaining notes are on the crystal's structure and ground state.", "A real form can lie above another if it is made at high pressure or temperature. DFT can also misrank two forms, as r²SCAN puts rutile above anatase, and hcp Co above bcc.", "In a wide-gap oxide of Ti, V, Nb, Ta, Mo or W, the gap in r²SCAN is typically 0 to 15% below the measured edge of absorption, by our tests."], "caution": "Some of these results are doubtful; see the notes after them.", "structure": {"cell": {"a": 7.523, "b": 7.962, "c": 11.1}, "sites": [["La", "8c", 0.247, 0.1275, 0.0262], ["Ta", "8c", 0.0003, 0.6156, 0.7503], ["O", "8c", 0.0021, 0.1265, 0.2472], ["O", "8c", 0.07, 0.122, 0.5801], ["O", "8c", 0.0685, 0.6266, 0.5793], ["O", "8c", 0.2499, 0.126, 0.8067]], "relaxed_in": "r²SCAN", "starting_structure": "a calculated one from the Materials Project"}, "values": {"net_doping_per_cm3": [1e+18, 1e+19, 1e+20, 1e+21], "seebeck_coefficient_microvolt_per_K": {"300 K": [-549, -351, -154, -22], "600 K": [-608, -410, -212, -44], "900 K": [-643, -445, -246, -64]}, "seebeck_coefficient_with_scattering_by_density_of_states_microvolt_per_K": {"300 K": [-546, -348, -151, -17], "600 K": [-604, -405, -207, -35], "900 K": [-636, -437, -239, -52]}, "seebeck_coefficient_by_axis_microvolt_per_K": {"a": {"300 K": [-551, -352, -155, -21], "600 K": [-609, -411, -212, -43], "900 K": [-643, -445, -246, -62]}, "b": {"300 K": [-548, -350, -153, -22], "600 K": [-608, -410, -212, -44], "900 K": [-643, -444, -246, -66]}, "c": {"300 K": [-466, -268, -81, null], "600 K": [-540, -342, -152, null], "900 K": [-626, -429, -249, -326]}}, "conductivity_over_relaxation_time_1e18_per_ohm_m_s": {"300 K": [0.046, 0.46, 4.6, 40], "600 K": [0.045, 0.45, 4.5, 40], "900 K": [0.044, 0.44, 4.3, 39]}, "conductivity_over_relaxation_time_by_axis_1e18_per_ohm_m_s": {"a": {"300 K": [0.054, 0.54, 5.5, 48], "600 K": [0.054, 0.54, 5.3, 47], "900 K": [0.052, 0.52, 5.2, 46]}, "b": {"300 K": [0.084, 0.83, 8.3, 73], "600 K": [0.081, 0.81, 8.0, 72], "900 K": [0.079, 0.79, 7.8, 70]}, "c": {"300 K": [4.4e-05, 0.00042, 0.0026, null], "600 K": [2.3e-05, 0.00023, 0.0018, null], "900 K": [1.8e-05, 0.00018, 0.0016, 0.018]}}, "fermi_level_above_the_conduction_band_bottom_eV": {"300 K": [-0.11, -0.05, 0.03, 0.31], "600 K": [-0.26, -0.14, -0.01, 0.3], "900 K": [-0.42, -0.25, -0.05, 0.3]}, "conductivity_mass_in_electron_masses": {"300 K": [0.61, 0.61, 0.62, 0.7], "600 K": [0.63, 0.63, 0.63, 0.71], "900 K": [0.65, 0.65, 0.65, 0.73]}, "seebeck_mass_in_electron_masses": {"300 K": [1.5, 1.5, 1.4, 0.73], "600 K": [1.2, 1.2, 1.1, 0.74], "900 K": [1.1, 1.1, 1.0, 0.73]}, "highest_power_factor_over_relaxation_time_1e10_W_per_m_K2_s": {"300 K": 11, "600 K": 21, "900 K": 30}, "doping_at_that_power_factor_per_cm3": {"300 K": 8e+19, "600 K": 2e+20, "900 K": 2e+20}, "seebeck_coefficient_at_that_power_factor_microvolt_per_K": {"300 K": -170, "600 K": -170, "900 K": -172}, "gap_of_these_bands_eV": 3.22}, "ground_state": {"method": "r²SCAN", "program": "dft", "energy_above_hull_meV_per_atom": 19, "magnetic_order": "none"}, "notes_on_the_results": {"notes": ["The bands have a gap of 3.22 eV, against a gap of 3.24 eV without spin–orbit coupling. r²SCAN puts empty f bands too low and filled ones too high, so these results would be unreliable if the narrow f bands of La lay near a band edge, which this calculation doesn't tell.", "Within 0.3 eV of their bottom, the conduction bands have minima at Γ (one valley, shared by 2 bands).", "The sums count the calculated bands' states within 1.2 eV of the band edges, with BoltzTraP2's limit on the Fermi function's argument (fd._FD_XMAX) set to 60. For the second set, our script finds the mean squared velocity at each energy in bins of 0.005 meV, on up to eight randomly shifted k-meshes.", "BoltzTraP2 interpolated the bands from 219 k-points that symmetry leaves distinct, and misses further points near the edges by about 3 meV. The crystal's lattice planes lie up to 11.1 Å apart, so each k-point near a band edge was put on a line of 12 across the zone, at right angles to those planes. As a check, the sums were repeated with lines of half as many, and with a Fourier series that is smoother from one line to the next, each time with other random shifts. That changes the given tables of Seebeck coefficients and conductivities by 5% or less, with a coefficient's size taken as at least 86 μV/K and at most 500. Any that it changes by over 5%, or doesn't give, is null, as is an axis's coefficient wherever its conductivity is. So is any mass or power factor that rests on one, or itself changes by over 10%, or whose best doping isn't settled.", "The values without an axis are for grains of all orientations side by side. It can conduct under 5% as well along c as it does at best, so the coefficient there is of little use.", "The remaining notes are on the crystal's structure and ground state.", "The crystal's structure is within 0.1 Å of space group Pbcm.", "The crystal lies 19 meV per atom above another structure of this formula, a measured one (COD 1528966) in space group P2_1/c."]}, "run_times": {"this_property": ["r²SCAN+SOC single point with band energies, 3 runs (48 atoms, 18 k-points): from 70 s (bands at 20 k-points) to 3.3 min (bands at 65 k-points) on 16 vCPUs (Intel Xeon), summing to 7.0 min.", "r²SCAN+SOC single point with band energies (48 atoms, 18 k-points, bands at 96 k-points): 5.2 min on 16 vCPUs (Intel Xeon).", "BoltzTraP2, band interpolation and Boltzmann transport, 3 runs (48 atoms, 36 bands): from 20 s (219 irreducible k-points) to 25 s (150 irreducible k-points) on 4 vCPUs (AMD EPYC), summing to 67 s.", "BoltzTraP2, band interpolation and search for valleys (48 atoms, 36 bands, 129 irreducible k-points): 2 s on 4 vCPUs (AMD EPYC).", "Together these used 3.3 vCPU-hours."]}}